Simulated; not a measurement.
{"formula": "La2Bi", "space_group": "I4/mmm", "property": "surface energy and work function", "of": {"face": "(1 1 0)", "termination": "half a plane of La, with LaBi at 1.65 Å beneath it as cut"}, "method": {"name": "r²SCAN+rVV10 on a slab", "program": "dft", "known_error": "In our r²SCAN tests on four faces of Fe and Ni, work functions were 0.25 to 1.0 eV too low, and Fe's mean surface energy matched measurement; other magnets' are untested."}, "notes": ["Those differ slightly, which adds to the error of any difference between the runs, and can by itself fail a check.", "The slab was started in the crystal's magnetic order, and no other was tried at the face.", "The surface stress is rough: in our test on one face of a metal, it went from 0.8 to 1.9 N/m with the mesh and the thickness.", "The cut leaves half of one plane on each side, and a face that ends in a whole plane can have very different values.", "The cut breaks 13.0 La–Bi (3.40 to 3.46 Å) and 13.0 La–La (3.30 to 4.17 Å) bonds per nm², for the two new faces together.", "The slab is bare and stoichiometric. A learned potential (PET-OMat) chose its cut and starting positions, from which r²SCAN+rVV10 relaxed it. A reconstruction may have been missed, and no other thickness was tried.", "The values leave out spin–orbit coupling."], "caution": "The crystal's structure or ground state is in some doubt; see the notes after the results.", "structure": {"cell": {"a": 4.661, "c": 18.698}, "sites": [["La", "4c", 0, 0.5, 0], ["La", "4e", 0, 0, 0.1815], ["Bi", "4e", 0, 0, 0.3636]], "relaxed_in": "r²SCAN+rVV10", "starting_structure": "a calculated one from the Materials Project", "slab": {"atoms": 48, "thickness_A": 13.2, "surface_cell": {"a": 6.59, "b": 18.7, "gamma": 90.0}}}, "values": {"surface_energy_J_per_m2": 0.93, "work_function_eV": 3.07, "tensile_surface_stress_averaged_over_directions_N_per_m": 0.7, "outer_atoms_move_out_from_slab_middle_A": {"La": -0.24}}, "ground_state": {"method": "r²SCAN+rVV10", "program": "dft", "energy_above_hull_meV_per_atom": 0, "magnetic_order": "ferromagnetic"}, "notes_on_the_results": {"notes": ["Another cut of this face gives 0.93 J/m², as the mean of its two sides.", "The remaining notes are on the crystal's structure and ground state.", "DFT often gives a metal weak moments that the real one lacks, so this one's may not be real."]}, "run_times": {"this_property": ["The learned potential PET-OMat, first guess at the structure, which DFT may not use (6 atoms): 12 s on 4 vCPUs (AMD EPYC).", "The learned potential PET-OMat, screening and relaxations of candidate slabs, 3 runs (at most 96 atoms): from 40 s (1 face) to 2.4 min (12 faces) on 16 vCPUs, summing to 3.8 min.", "r²SCAN+rVV10 relaxation in a fixed cell, 6 runs (spin-polarised, cell with vacuum): from 38 s (12 atoms, 64 k-points, 5 steps) to 18 min (48 atoms, 12 k-points, 10 steps) on 16 vCPUs (AMD EPYC), summing to 50 min.", "r²SCAN+rVV10 single point, 10 runs (spin-polarised): from 41 s (12 atoms, 144 k-points, cell with vacuum) to 9.2 min (18 atoms, 72 k-points, cell with vacuum) on 16 vCPUs (AMD EPYC), summing to 36 min.", "r²SCAN+rVV10 relaxation in a fixed cell (18 atoms, 32 k-points, spin-polarised, cell with vacuum, 6 steps): 40 min on 16 vCPUs (AMD EPYC).", "r²SCAN+rVV10 single point, with its SCF unconverged (18 atoms, 72 k-points, spin-polarised, cell with vacuum): 26 min on 16 vCPUs (AMD EPYC).", "r²SCAN+rVV10 single point (18 atoms, 72 k-points, spin-polarised, cell with vacuum): 35 min on 32 vCPUs (AMD EPYC).", "Together these used 60 vCPU-hours.", "These runs were for 6 cuts of its faces together."]}}